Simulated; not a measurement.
{"formula": "RhPS", "space_group": "P2_13", "property": "effective masses", "method": {"name": "r²SCAN without spin–orbit coupling or phonons, as the bare bands' conductivity masses, averaged over each edge's carriers at 300 K", "program": "The DFT code and BoltzTraP2 26.3.1", "known_error": "We have no test on the edges of a gap that may lie between d levels, whose masses depend strongly on the functional."}, "notes": ["The distance to the next band is the least at one k-point, among the states within 0.1 eV of the edge.", "Coordinates of k are in the reciprocal axes of the conventional cell.", "The remaining notes are on the crystal's structure and ground state.", "The gap in r²SCAN is typically 20 to 30% too narrow, by our tests."], "caution": "Some of these results are doubtful; see the notes after them.", "values": {"electron_mass_mₑ": 1.6, "electron_density_of_states_mass_mₑ": 9.4, "effective_density_of_conduction_states_at_300_K_per_cm3": 7.2e+20, "conduction_bottom_at": "near k = (0.33, 0.12, 0.02)", "distance_to_the_next_conduction_band_eV": 0.04, "hole_mass_mₑ": 0.46, "hole_density_of_states_mass_mₑ": 2.5, "effective_density_of_valence_states_at_300_K_per_cm3": 1e+20, "valence_top_at": "near k = (0.43, 0, 0.41)", "distance_to_the_next_valence_band_eV": 0.0}, "structure": {"cell": {"a": 5.664}, "sites": [["Rh", "4a", 0.0065, 0.0065, 0.0065], ["P", "4a", 0.6097, 0.6097, 0.6097], ["S", "4a", 0.39, 0.39, 0.39]], "relaxed_in": "r²SCAN", "starting_structure": "a calculated one from the Materials Project"}, "ground_state": {"method": "r²SCAN", "program": "dft", "energy_above_hull_meV_per_atom": 17, "magnetic_order": "none"}, "notes_on_the_results": {"notes": ["A check of the slopes at some points suggests that the interpolation makes the holes about 9% too heavy.", "The remaining notes are on the crystal's structure and ground state.", "The crystal lies 17 meV per atom above another structure of this formula, one from Alexandria in space group Pca2_1."]}, "run_times": {"this_property": ["r²SCAN single point with band energies, 2 runs (12 atoms, 54 k-points): 7 s (bands at 1 k-point) and 8 s (bands at 22 k-points) on 4 vCPUs (AMD EPYC).", "r²SCAN single point with band energies, 5 runs (12 atoms, 54 k-points): from 9 s (bands at 139 k-points) to 17 s (bands at 320 k-points) on 16 vCPUs (AMD EPYC), summing to 66 s.", "BoltzTraP2, band interpolation and Boltzmann transport (12 atoms, 8 bands, 605 irreducible k-points): 18 s on 4 vCPUs (AMD EPYC).", "Together these used 20 vCPU-minutes."]}}